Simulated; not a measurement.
{"formula": "Li3Zn(CO3)(PO4)", "space_group": "P2_1", "property": "relaxed structure and formation energy", "method": {"name": "r²SCAN", "program": "dft", "known_error": "On oxides and halides in our tests, it missed measured formation enthalpies by 0.07 eV per atom and volumes by 1% on average. Its competing phases and elements may have used any of our builds. Put on one zero, their energies agreed within 0.13 meV per atom in nine of ten, but about one magnetic run in fifty ended in another state."}, "notes": ["The hull is built from a list of measured and predicted phases of these elements, in the same method. Most of those were relaxed by a learned potential and then loosely by DFT, which in a few left the potential's cell as it was.", "A label such as Li1 counts that element's sites, in the structure's order.", "The gap in r²SCAN is typically 20 to 30% too narrow, by our tests."], "caution": "Some of these results are doubtful; see the notes after them.", "values": {"formation_energy_eV_per_atom": -2.16, "energy_above_hull_meV_per_atom": 38, "cohesive_energy_eV_per_atom": 5.01, "band_gap_eV": 5.22, "gap_is_direct": false, "least_direct_gap_eV": 5.65, "density_g_per_cm3": 3.02, "volume_Å3_per_atom": 10.19, "magnetic_order": "none", "dimensions_of_bonding": 3, "is_polar": true, "nearest_neighbours_Å": {"C–O": 1.28, "P–O": 1.53, "Li–O": 1.93, "Zn–O": 1.95}, "neighbours": {"Li1": "6 O (5 at 2.03 to 2.09 and 1 at 2.82 Å) and 1 Zn at 2.78 Å [LiO₆ octahedron, uneven bonds, angles 73 to 103°; 1 more O at 3.32 Å]", "Li2": "5 O (3 at 1.94 to 2.04 and 2 at 2.32 to 2.49 Å)", "Li3": "4 O (3 at 1.93 to 2.01 and 1 at 2.34 Å) [LiO₄, with angles of 97 to 148°]", "Zn": "5 O at 1.95 to 2.10 Å [1 more O at 2.74 Å]", "C": "3 O (1 at 1.28 and 2 at 1.29 Å)", "P": "4 O (1 at 1.53, 1 at 1.54 and 2 at 1.55 Å)", "O1": "1 P at 1.54 Å, 1 Zn at 2.02 Å and 2 Li at 2.03 and 2.32 Å", "O2": "1 P at 1.55 Å, 2 Li at 2.04 and 2.07 Å and 1 Zn at 2.05 Å", "O3": "1 P at 1.55 Å, 1 Li at 1.93 Å and 1 Zn at 1.95 Å", "O4": "1 C at 1.29 Å, 3 Li (1 at 2.04, 1 at 2.09 and 1 at 2.49 Å) and 1 Zn at 2.10 Å", "O5": "1 P at 1.53 Å and 3 Li (1 at 1.96, 1 at 2.01 and 1 at 2.34 Å)", "O6": "1 C at 1.28 Å and 3 Li (1 at 1.94, 1 at 2.04 and 1 at 2.82 Å)", "O7": "1 C at 1.29 Å, 1 Li at 1.97 Å and 1 Zn at 2.05 Å"}, "shortest_distances_of_other_pairs_Å": {"Li–C": 2.57, "Li–P": 2.59, "Li–Li": 3.04}, "lowest_mixture_of_other_formulas": [{"formula": "Li3PO4", "space_group": "Pmn2_1", "share_of_atoms": 0.615, "formation_energy_eV_per_atom": -2.588, "structure_is_from": "the Materials Project"}, {"formula": "ZnCO3", "space_group": "R-3c", "share_of_atoms": 0.385, "formation_energy_eV_per_atom": -1.574, "structure_is_from": "the Materials Project"}], "energy_above_that_mixture_meV_per_atom": 38}, "structure": {"cell": {"a": 4.987, "b": 6.393, "c": 8.31, "beta": 91.27}, "sites": [["Li", "2a", 0.0392, 0, 0.0027], ["Li", "2a", 0.4165, 0.7045, 0.8171], ["Li", "2a", 0.4469, 0.8778, 0.4707], ["Zn", "2a", 0.0441, 0.2263, 0.7169], ["C", "2a", 0.4674, 0.7174, 0.1249], ["P", "2a", 0.0399, 0.2281, 0.3362], ["O", "2a", 0.0476, 0.9178, 0.7667], ["O", "2a", 0.0756, 0.5412, 0.7617], ["O", "2a", 0.1037, 0.7441, 0.5013], ["O", "2a", 0.2147, 0.7332, 0.088], ["O", "2a", 0.3435, 0.2077, 0.3658], ["O", "2a", 0.3646, 0.1916, 0.9872], ["O", "2a", 0.4552, 0.2295, 0.7268]], "relaxed_in": "r²SCAN", "before_relaxation": {"source": "a calculated one from the Materials Project", "space_group": "P2_1", "cell": {"a": 5.118, "b": 6.499, "c": 8.383, "beta": 91.76}, "sites": [["Li", "2a", 0.0403, 0, 0.0042], ["Li", "2a", 0.4386, 0.6781, 0.8205], ["Li", "2a", 0.4434, 0.9097, 0.487], ["Zn", "2a", 0.0356, 0.2323, 0.7119], ["C", "2a", 0.4786, 0.7245, 0.1364], ["P", "2a", 0.0387, 0.2356, 0.3308], ["O", "2a", 0.0231, 0.9266, 0.7737], ["O", "2a", 0.0865, 0.5518, 0.7648], ["O", "2a", 0.1049, 0.7639, 0.5087], ["O", "2a", 0.2305, 0.7491, 0.0996], ["O", "2a", 0.3353, 0.2007, 0.3642], ["O", "2a", 0.3578, 0.2, 0.9768], ["O", "2a", 0.4424, 0.2288, 0.7143]]}}, "notes_on_the_results": {"notes": ["DFT reaches this structure both by itself and after a learned potential has taken the relaxation's first steps. No distortion of lower symmetry was looked for, except any that an order of spins or orbitals brings, so the crystal may be unstable against one.", "Through its 6 O, Li1 shares edges with 4 Li and 2 Zn, and corners with 2 Li (Li–O–Li 110 to 114°), 4 C and 2 P. Through its 5 O, Li2 shares edges with 2 Li, 1 C and 1 P, and corners with 4 Li (Li–O–Li 98 to 114°), 3 Zn and 1 P. Through its 4 O, Li3 shares corners with 4 Li (Li–O–Li 97 to 102°), 2 Zn, 1 C and 3 P. Through its 5 O, Zn shares edges with 2 Li, and corners with 5 Li, 2 C and 3 P. Through its 3 O, C shares an edge with 1 Li, and corners with 5 Li and 2 Zn. Through its 4 O, P shares an edge with 1 Li, and corners with 6 Li and 3 Zn.", "The formation energy is relative to bcc Li, hcp Zn, graphite, black P (measured enthalpies usually start from red P or else from white P, which lies higher) and O₂ molecules.", "Learned potentials relaxed some other structures of this formula and put them higher, and DFT didn't calculate them, so one may still be lower.", "No moments survive from a start with parallel spins.", "The band gap is indirect, from a point near k = (0, 0.47, 0.5) to Γ. The least direct gap lies at Γ. Here k is in the reciprocal axes of the conventional cell."]}, "run_times": {"relaxation_and_ground_state": ["The learned potential PET-MAD, first guess at the structure, which DFT may not use (26 atoms): 20 s on 4 vCPUs (Intel Xeon).", "r²SCAN single point (26 atoms, 36 k-points, spin-polarised): 42 s on 4 vCPUs (Intel Xeon).", "r²SCAN single point, 2 runs (26 atoms): 7 s (36 k-points, spin-polarised) and 24 s (144 k-points) on 16 vCPUs.", "r²SCAN relaxation, 2 runs (26 atoms, 6 steps): 11 s (24 k-points) and 23 s (36 k-points) on 16 vCPUs (Intel Xeon).", "r²SCAN single point with band energies (26 atoms, 36 k-points, bands at 96 k-points): 24 s on 16 vCPUs (Intel Xeon).", "r²SCAN single point with band energies, 2 runs (26 atoms, 36 k-points): 29 s (bands at 9 k-points) and 35 s (bands at 19 k-points) on 4 vCPUs (Intel Xeon).", "Together these used 32 vCPU-minutes."]}}